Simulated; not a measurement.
{"formula": "Bi3(TeO6)(BO3)", "space_group": "P6_3", "property": "point defect", "of": {"defect": "Pb on Bi's site"}, "method": {"name": "HSE06 supercell at one k-point, with the atoms held where r²SCAN left them after a search in PBEsol, and corrected for its size", "program": "VASP 6.6.1, with our DFT code for the band gap and the permittivities, and pydefect 0.10.1 for the correction", "known_error": "Only two deep acceptors' levels were checked, which were 0.06 and 0.13 eV deeper than measured; it binds localised holes less deeply than our study in r²SCAN, by up to 2 eV in the widest gaps."}, "notes": ["Charges from +1 to −1 were calculated, in a supercell of 84 atoms whose images lie 10.6 Å apart. There, at one mean-value k-point, away from Γ, VASP relaxed nine defect structures with PBEsol, and then, with r²SCAN, the best at each charge that the defect held. A relaxation stops, often at its first step in the second functional, once it is predicted to gain under 4 meV more in the first or 8 meV in the second, and that gain is counted. One that runs out of steps may have up to 50 meV left. The size correction (after Kumagai and Oba) uses a static permittivity of 18 to 44 by axis.", "Spin–orbit coupling is left out, and could move a level in the 6p shell of Pb by half an eV or more, though hardly one in its 6s shell.", "Only the nearest neighbours are listed, so longer bonds may be left out.", "In such a compound of Bi, HSE06's gap may be too wide as well as too narrow, and the levels' depths err with it.", "The remaining notes are on the crystal's structure and ground state.", "With spin–orbit coupling a gap in r²SCAN is usually too narrow, so it needn't be nearer the real one than the gap without."], "values": {"host_band_gap_eV": 4.03, "stable_charges": [1, -1], "transition_levels": [{"charges": "+1/-1", "above_valence_band_eV": 1.07, "below_conduction_band_eV": 2.96}]}, "structure": {"cell": {"a": 8.798, "c": 5.87}, "sites": [["Bi", "6c", 0.0491, 0.3466, 0], ["B", "2a", 0, 0, 0.1851], ["Te", "2b", "1/3", "2/3", 0.5275], ["O", "6c", 0.079, 0.1799, 0.6798], ["O", "6c", 0.1249, 0.5842, 0.7161], ["O", "6c", 0.2141, 0.7538, 0.3395]], "relaxed_in": "r²SCAN", "starting_structure": "a measured one from the Crystallography Open Database"}, "ground_state": {"method": "r²SCAN", "program": "our DFT code", "energy_above_hull_meV_per_atom": 0, "magnetic_order": "none"}, "notes_on_the_results": {"notes": ["VASP then ran HSE06 on four of the defect's structures and on the perfect cell, with the atoms held. Those are the states that were stable in r²SCAN or might become so, and the hybrid hasn't tested any other charge. The valence-band top is the perfect cell's highest level, moved by r²SCAN's step from its k-point to the true top, and the gap of 4.0 eV is HSE06's by our DFT code. These values leave out spin–orbit coupling, which narrows the ground state's gap by 0.45 eV.", "As the Fermi level rises through the gap, the defect's charge goes from +1 to −1. (+1/−1) lies 1.07 eV above the valence-band top and 2.96 eV below the conduction-band bottom. It takes more than one electron at once (negative U), and there the charge 0 lies 0.13 eV higher.", "Counting from the valence-band top, the study from r²SCAN's energies, in the same gap, has (+1/0) at 1.06 eV; (0/−1) at 1.12 eV. That study's energy at a charge of 0 isn't plain r²SCAN's, whose self-interaction tends to spread a carrier. The trapped hole's energy is taken from its orbital, as calculated in the same structure without that carrier.", "At a charge of −1, it has 6 O at 2.42 to 2.59 Å, where Bi had 6 O at 2.23 to 2.50 Å. At a charge of +1, it has 6 O at 2.22 to 2.28 Å, where Bi had 6 O at 2.23 to 2.50 Å.", "With self-interaction taken out, the study in r²SCAN traps a hole 1.12 eV from the valence-band top, at a charge of 0. Methods can differ by half an eV or more on such a carrier, even on one structure.", "The remaining notes are on the crystal's structure and ground state.", "Without spin–orbit coupling, a wide gap in r²SCAN of an oxide of Bi is typically within about 10% of the measured edge of absorption."]}, "run_times": {"this_property": ["Our DFT code, HSE06 single point with band energies (28 atoms, 36 k-points, bands at 4 k-points): 3.6 min on 16 vCPUs (AMD EPYC).", "Our DFT code, r²SCAN single point with band energies (28 atoms, 80 k-points, bands at 4 k-points): 34 s on 4 vCPUs (AMD EPYC).", "Our DFT code, r²SCAN DFPT Γ-point phonons, permittivity and Born charges with their ground state (28 atoms, 36 k-points, further k-points of its own for the field's response): 1.8 min on 16 vCPUs (AMD EPYC).", "pydefect, finite-size charge corrections, 17 runs: 2 to 7 s each on 4 vCPUs (AMD EPYC), summing to 65 s.", "Its runs, timed or not, include those on the perfect crystal, and the semilocal search for the defect's structures."]}}